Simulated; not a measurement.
{"formula": "Hf3Zr3IrSb2", "space_group": "P-62m", "property": "plasma frequency and Fermi velocity", "method": {"name": "r²SCAN", "program": "The DFT code and BoltzTraP2 26.3.1", "known_error": "In our tests on 28 metals, its plasma frequencies missed the measured ones by 13% in the median and were mostly too high, most of all in the magnets Fe and FeSn, at 1.7 and 2.6 times the measured."}, "notes": ["BoltzTraP2 interpolated the bands from 247 irreducible k-points. The sums over the Fermi surface are at 300 K, without spin–orbit coupling. The plasma frequency is Drude's, unscreened. All electrons are taken to have one mean free path λ, which isn't calculated. Correlations that make electrons heavier are left out."], "structure": {"cell": {"a": 7.817, "c": 3.657}, "sites": [["Hf", "3f", 0.2469, 0, 0], ["Zr", "3g", 0.5959, 0, 0.5], ["Ir", "1b", 0, 0, 0.5], ["Sb", "2c", "1/3", "2/3", 0]], "relaxed_in": "r²SCAN", "starting_structure": "a calculated one from the Open Quantum Materials Database"}, "values": {"plasma_frequency_eV": 3.4, "rms_fermi_velocity_1e5_m_per_s": 4.01, "resistivity_times_mean_free_path_1e-16_ohm_m2": 17.8, "lowest_plasma_frequency_eV": 1.83, "highest_plasma_frequency_eV": 5.28, "resistivity_times_mean_free_path_along_best_axis_1e-16_ohm_m2": 7.67, "resistivity_times_mean_free_path_along_worst_axis_1e-16_ohm_m2": 52.2}, "ground_state": {"method": "r²SCAN", "program": "dft", "energy_above_hull_meV_per_atom": 0, "magnetic_order": "none"}, "notes_on_the_results": {"notes": ["The plasma frequency is 1.83 eV in the ab plane and 5.28 along c, with a root mean square of 3.40. On their own k-mesh, these sums have 0.59 states per eV and atom at the Fermi level.", "The resistivity times λ is 52.2 × 10⁻¹⁶ Ω m² in the ab plane and 7.67 along c, with a harmonic mean of 17.8."]}, "run_times": {"this_property": ["r²SCAN single point with band energies (9 atoms, 275 k-points, bands at 49 k-points): 30 s on 4 vCPUs (AMD EPYC).", "r²SCAN single point with band energies, 4 runs (9 atoms, 275 k-points): from 10 s (bands at 120 k-points) to 37 s (bands at 320 k-points) on 16 vCPUs (AMD EPYC), summing to 94 s.", "BoltzTraP2, band interpolation and Boltzmann transport, 3 runs (9 atoms, 8 bands): from 4 s (49 irreducible k-points) to 4 s (247 irreducible k-points) on 4 vCPUs (Intel Xeon), summing to 12 s.", "Together these used 28 vCPU-minutes."]}}